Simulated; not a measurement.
{"formula": "YFe2Br8", "space_group": "Cm", "property": "magnetic ordering temperature, exchange couplings and magnons", "method": {"name": "r²SCAN+U+rVV10 (U = 2.5 eV on Fe) fit to collinear orders' energies, with a classical Monte Carlo", "program": "The DFT code and UppASD 6.0.2", "known_error": "On oxides and fluorides with a U it was mostly too low, and came within a quarter of the measured ordering temperature for 7 of 9 in our first test but only 1 of 11 in a second, where it gave 0.1 to 2 times the measured one, and it was far too high for a ferromagnetic iodide."}, "notes": ["The couplings are from the energies of collinear orders, with the relaxed crystal held. 21 runs were made, in cells of up to 44 atoms. The k-meshes have 8 to 18 points.", "The magnons are from linear spin-wave theory without anisotropy.", "The Curie–Weiss temperature is much rougher than an ordering temperature, and can have the wrong sign where couplings compete.", "A coupling's neighbours are the number of such pairs that an atom of its first site has, on average.", "With a U the couplings and magnons may still be too strong. Classical spins order too low, which can hide that in the temperature.", "An element's sites are numbered as they come in the structure.", "The remaining notes are on the crystal's structure and ground state.", "In our tests on five chlorides and bromides, the gap in r²SCAN with a U was up to 1.5 eV too narrow.", "r²SCAN+U+rVV10 can choose the wrong magnetic order, or give one to a crystal that really has none.", "With a U, an order of the d orbitals can distort a crystal far more than it really does."], "structure": {"cell": {"a": 13.752, "b": 7.873, "c": 6.467, "beta": 92.94}, "sites": [["Y", "2a", 0, 0, 0], ["Fe", "2a", 0.1755, 0, 0.6439], ["Fe", "2a", 0.815, 0, 0.3948], ["Br", "2a", 0.1654, 0, 0.2591], ["Br", "2a", 0.3377, 0, 0.77], ["Br", "2a", 0.6564, 0, 0.2707], ["Br", "2a", 0.8158, 0, 0.7635], ["Br", "4b", 0.0747, 0.2464, 0.76], ["Br", "4b", 0.4039, 0.2649, 0.2635]], "relaxed_in": "r²SCAN+U+rVV10 (U = 2.5 eV on Fe)", "starting_structure": "a calculated one from the Alexandria database"}, "values": {"neel_temperature_K": 24, "mean_field_temperature_K": 35, "curie_weiss_temperature_K": -23, "model_keeps_the_order": true, "magnon_bandwidth_meV": 5.2, "fastest_magnon_speed_km_per_s": 2.3, "slowest_magnon_speed_km_per_s": 1.3, "mean_spins_with_what_they_induce_μB": {"Fe1": 4.0, "Fe2": 5.0}, "chief_couplings": [{"pair": "Fe1–Fe2", "distance_Å": 4.7, "neighbours": 2, "spins": "opposed", "J_meV": -0.32}, {"pair": "Fe1–Fe2", "distance_Å": 5.13, "neighbours": 1, "spins": "parallel", "J_meV": -0.26}, {"pair": "Fe1–Fe2", "distance_Å": 6.47, "neighbours": 2, "spins": "opposed", "J_meV": -2.14}, {"pair": "Fe1–Fe2", "distance_Å": 7.12, "neighbours": 1, "spins": "parallel", "J_meV": 1.23}, {"pair": "Fe1–Fe1", "distance_Å": 6.47, "neighbours": 2, "spins": "parallel", "J_meV": 0.09}, {"pair": "Fe1–Fe1", "distance_Å": 7.92, "neighbours": 4, "spins": "opposed", "J_meV": -0.29}, {"pair": "Fe2–Fe2", "distance_Å": 6.47, "neighbours": 2, "spins": "parallel", "J_meV": 0.8}, {"pair": "Fe2–Fe2", "distance_Å": 7.87, "neighbours": 2, "spins": "parallel", "J_meV": -0.41}, {"pair": "Fe2–Fe2", "distance_Å": 7.92, "neighbours": 4, "spins": "opposed", "J_meV": -0.93}]}, "ground_state": {"method": "r²SCAN+U+rVV10", "program": "dft", "energy_above_hull_meV_per_atom": 88, "magnetic_order": "antiferromagnetic"}, "notes_on_the_results": {"notes": ["They are fitted to E = −Σ J e·e over pairs of unit vectors, so a positive J favours parallel spins. There are 12 couplings, out to 9.4 Å, which take in those of longer bonds. Of the couplings, 3 are too small to tell from none, and taken as none. The fit has no separate term for 2 bonds within that reach, the shortest at 9.26 Å, so their couplings are either missing or taken in by others. The fit misses the energies by 0.05 meV per spin, where those energies span 7.4 meV per spin.", "All of one atom's couplings add up to: Fe1 +7.23, Fe2 +10.4 meV. In such a sum each counts as positive where it favours this order. In the model, parallel spins lie 7.4 meV per spin above this order, with the structure held.", "In the model this order is stable against every small turn, so no spiral, canting or other order lies lower.", "With the same couplings, quantum spins that all had one S would have mean-field and Curie–Weiss temperatures (S + 1)/S times as large as these classical ones. But the model's moments differ in size, and if the real spins do too, no such factor holds.", "The remaining notes are on the crystal's structure and ground state.", "The crystal's relaxation began in space group C2/m with 11 atoms in the primitive cell, and didn't keep that symmetry."]}, "run_times": {"this_property": ["r²SCAN+U+rVV10 single point, 21 runs (spin-polarised): from 12 s (22 atoms, 18 k-points) to 1.9 min (44 atoms, 12 k-points) on 16 vCPUs, summing to 19 min.", "UppASD, classical Heisenberg Monte Carlo temperature scan with the model's ground state and spin waves (4 spins and 26 couplings per cell, supercells of some thousands of spins): 16 s on 16 vCPUs (Intel Xeon).", "Together these used 5.1 vCPU-hours."]}}